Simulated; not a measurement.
{"formula": "Na2BeB2O5", "space_group": "C2/c", "property": "point defect", "of": {"defect": "N on O's site", "site": ["O", "4e", 0, 0.4267, 0.25]}, "method": {"name": "r²SCAN supercell at one k-point, searched from several starting structures in PBEsol, relaxed in VASP, given its energies by single points in our DFT code, corrected for its size, and set against HSE06's band edges", "program": "VASP 6.6.1 for the supercells' structures, with our DFT code for their energies, our DFT code for the band edges and the permittivity, and pydefect 0.10.1 for the correction", "known_error": "Twenty-four acceptors' levels were 0.26 eV from measured ones on average, and mostly too deep; formation energies were 0.5 eV off for Schottky and Frenkel pairs, nearly all in halides, and a like calculation of neutral oxygen vacancies was 0.8 eV off. All those tests but the oxygen vacancies' had VASP's energies for the supercells, and not our DFT code's. The cells weren't relaxed again in our DFT code, which would usually change the energies only slightly. A capture's relaxation and emission peak are more sensitive to that."}, "notes": ["The remaining notes are on the crystal's structure and ground state.", "The gap in r²SCAN is typically 20 to 30% too narrow, by our tests."], "caution": "Some of these results are doubtful; see the notes after them.", "values": {"host_band_gap_eV": 6.76, "stable_charges": null, "transition_levels": [{"charges": "+1/0", "above_valence_band_eV": null, "below_conduction_band_eV": null}, {"charges": "0/-1", "above_valence_band_eV": 3.33, "below_conduction_band_eV": 3.43}], "formation_energy_with_fermi_level_at_valence_band_top_eV": {"+3": null, "+2": 2.2, "+1": null, "0": 2.36, "-1": 5.69}, "formation_energy_with_fermi_level_in_mid_gap_eV": 2.31, "growth_for_these_energies": {"favours_the_defect": "most", "chemical_potentials_from_elements_at_0_K_eV": {"N": -1.03, "O": -3.64}, "in_equilibrium_with": ["N₂ gas at 1000 K and 1 bar", "solid BeO from the Materials Project", "solid BN from the Materials Project", "solid Na₄B₂O₅ from the Materials Project"]}, "unpaired_electrons": {"+1": null, "0": 1, "-1": 0}, "capture_of_a_carrier": {"charge_before": 0, "captures": "electron", "zero_phonon_line_eV": 3.43, "relaxation_energy_eV": 1.66, "mean_phonon_energy_meV": 106, "huang_rhys_factor": null, "classical_barrier_to_nonradiative_capture_eV": null, "emission_peak_if_radiative_eV": 1.78, "emission_width_at_300_K_eV": 1.0}}, "structure": {"cell": {"a": 5.782, "b": 8.143, "c": 8.868, "beta": 100.28}, "sites": [["Na", "8f", 0.0148, 0.1948, 0.0749], ["Be", "4e", 0, 0.7904, 0.25], ["B", "8f", 0.1652, 0.4928, 0.6768], ["O", "4e", 0, 0.4267, 0.25], ["O", "8f", 0.1559, 0.3277, 0.6588], ["O", "8f", 0.1697, 0.0888, 0.8722]], "relaxed_in": "r²SCAN", "starting_structure": "a measured one from the Crystallography Open Database"}, "ground_state": {"method": "r²SCAN", "program": "our DFT code", "energy_above_hull_meV_per_atom": 0, "magnetic_order": "none"}, "notes_on_the_results": {"notes": ["Charges from +3 to −1 were calculated, in a supercell of 80 atoms whose images lie 9.7 Å apart. There, at one mean-value k-point, away from Γ, VASP relaxed 19 defect structures with PBEsol, and then, with r²SCAN, the best at each charge that the defect held. A relaxation stops, often at its first step in the second functional, once it is predicted to gain under 4 meV more in the first or 8 meV in the second, and that gain is counted. One that runs out of steps may have up to 50 meV left. The size correction (after Kumagai and Oba) uses a static permittivity of 4.6 to 6.1 by axis. Of three sites it is on the one that is lowest at a charge of −1, by 0.71 and 0.76 eV in PBEsol. Its other charges were started only there, and on another site its levels may differ.", "Aligned by the mean electrostatic potential, HSE06's valence-band top lies 0.84 eV below r²SCAN's, and its conduction-band bottom 0.29 eV above r²SCAN's, whose gap is 5.63 eV with the supercell's settings. Unless it is said below, a deep level stays put while those edges move, so its depth changes by that edge's shift.", "The formation energies and levels are from single points in our DFT code with r²SCAN, at the same k-point, on the structures that VASP relaxed: the perfect cell's and the defect's at charges of +3, +2, +1, 0 and −1. The elements' energies are our DFT code's too, as the chemical potentials are. The structures, the spins, the orbitals that decide which states count and the relaxation that follows a capture are VASP's. So are r²SCAN's own gap and band edges above, and the energy by which the perfect crystal traps a carrier, which therefore compares only roughly with the energies here.", "At a charge of −1, it has 2 B at 1.41 Å, where O had 2 B at 1.41 Å. At a charge of 0, with one unpaired electron and 72% of the atoms' spin on one N, it has 2 B at 1.43 Å, where O had 2 B at 1.41 Å. At a charge of +1, it has 2 B at 1.42 to 1.49 Å and 1 O at 1.70 Å, where O had 2 B at 1.41 Å, and lies 0.8 Å off the site.", "At a charge of +3 it or the atoms near it can rearrange, but the best such structure that was found didn't come out stable: it has 1 O at 1.30 Å and 1 B at 1.50 Å, where O had 2 B at 1.41 Å (of which 1 B is now 3.25 Å away), and lies 1.6 Å off the site, and one O atom has moved 0.9 Å towards the defect's site.", "At a charge of 0 the defect can capture an electron from the conduction-band bottom, which frees 3.43 eV. The atoms then move, by 2.4 amu^½ Å in mass-weighted distance, and give 1.66 eV to phonons, so the emission peaks at 1.78 eV. Of that relaxation, 0.50 eV is the correction for the cell's size, mostly for the ions' polarisation beyond it. The motion and its forces are only those within the cell. By the forces that set off that motion, the phonons' mean energy is 106 meV. That makes the band 0.98 eV wide at half its height in the cold, and 1.00 eV at 300 K. The classical barrier to capture and the Huang–Rhys factor are too sensitive to the small forces that were left on the initial structure to be given. Any error in HSE06's gap passes into these energies. Stiff modes rule the phonons' mean energy, so a Huang–Rhys factor made from it would be a lower bound. The electron is taken from its band's edge, though by this method it first traps itself in this crystal, by 0.39 eV, which would lower the zero-phonon line by as much. In our tests in GaN, this method's emission peaks were 0.15 to 0.9 eV too low.", "The spin isn't settled, since with two unpaired electrons the charge of +1 lies only about 0.03 eV higher than with none.", "Where this defect's charge is +3, an atom has left its site, or a carrier lies some way off, so the defect has no clear centre. The size correction's point charge is then put at whichever of several places, among the defect's parts, makes the correction largest. One point charge describes so extended a defect only roughly, so that energy and its levels are less sure.", "N₂ and O₂ are taken as no richer than at 1000 K and 1 bar, and all else is at 0 K. With the Fermi level less than 1.07 eV below the conduction-band bottom its energy is below zero, so it would form until it had pushed the Fermi level back.", "The size correction reaches 3.2 eV, so the energy at a charge of +3 and +2 is less sure. By this method, the last hole at a charge of +1 is bound hardly more deeply, if at all, than one that traps itself in the perfect crystal, which gains 1.08 eV with its self-interaction avoided. So it may belong or pass to the host, and that charge may not be stable. Each charge's spin was chosen at a k-point that splits degenerate levels, and in PBEsol unless another came close there, so a higher one may be the true one. Only the nearest neighbours are listed, so longer bonds may be left out. HSE06 often makes so wide a gap too narrow, by a few tenths of an eV or, in the widest, by over 2 eV, so levels may lie further from one edge or both than is given, and one just inside the true gap may be missed. The edges' error also passes into the formation energies of charged states, and of those with a shallow or localised carrier.", "At one or more charges, the potentials at the distant atoms, on which the correction for the supercell's size is aligned, disagree among themselves. So that correction is unusually uncertain there, and the values that it's likeliest to spoil aren't given.", "With two or more holes, this defect may have a lower structure than the search found, since the atoms around it can then bond or move in more ways than were tried. So the values that this is likeliest to change aren't given, and the others are for the structures that were found."]}, "run_times": {"this_property": ["Our DFT code, r²SCAN single point (20 atoms, 42 k-points): 16 s on 4 vCPUs (Intel Xeon).", "Our DFT code, HSE06 single point with band energies (20 atoms, 30 k-points, bands at 2 k-points): 78 s on 16 vCPUs (Intel Xeon).", "Our DFT code, r²SCAN single point with band energies (20 atoms, 108 k-points, bands at 4 k-points): 22 s on 4 vCPUs (Intel Xeon).", "Our DFT code, r²SCAN DFPT Γ-point phonons, permittivity and Born charges with their ground state (20 atoms, 42 k-points, further k-points of its own for the field's response): 41 s on 16 vCPUs (Intel Xeon).", "pydefect, finite-size charge corrections, 24 runs: 2 to 3 s each on 4 vCPUs (AMD EPYC), summing to 49 s.", "Our DFT code, r²SCAN single point, 6 runs (80 atoms, 1 k-point): from 20 s to 49 s (spin-polarised) on 4 vCPUs (Intel Xeon), summing to 3.7 min.", "Its runs, timed or not, include those on the perfect crystal, and any on an element, but not those behind its hull of competing phases."]}}